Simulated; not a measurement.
{"formula": "Sr2AgZn2", "space_group": "C2/m", "property": "relaxed structure and formation energy", "method": {"name": "r²SCAN", "program": "dft", "known_error": "On alloys and other crystals with few anions or none in our tests, it missed measured formation enthalpies by 0.05 eV per atom and volumes by 1.5% on average. Its competing phases and elements may have used any of our builds. Put on one zero, their energies agreed within 0.13 meV per atom in nine of ten, but about one magnetic run in fifty ended in another state."}, "notes": ["A learned potential took the relaxation's first steps, and DFT finished it. No distortion of lower symmetry was looked for, except any that an order of spins or orbitals brings, so the crystal may be unstable against one.", "The hull is built from a list of measured and predicted phases of these elements, in the same method. Most of those were relaxed by a learned potential and then loosely by DFT, which in a few left the potential's cell as it was.", "In our tests the cohesive energies of 22 transition metals missed by 0.4 eV per atom on average, and a compound carries its elements' errors in proportion.", "The states at the Fermi level are averaged over about 0.1 eV.", "A label such as Sr1 counts that element's sites, in the structure's order.", "The formation energy is relative to fcc Sr (ferromagnetic in r²SCAN, unlike the real metal; the moments lower that metal by about 8 meV per Sr atom), fcc Ag and hcp Zn.", "Our list of phases has no other structure of this formula, so none was compared."], "structure": {"cell": {"a": 11.64, "b": 4.573, "c": 11.858, "beta": 117.19}, "sites": [["Sr", "4i", 0.0951, 0, 0.3909], ["Sr", "4i", 0.3001, 0, 0.8519], ["Ag", "4i", 0.4197, 0, 0.1759], ["Zn", "4i", 0.0442, 0, 0.9195], ["Zn", "4i", 0.3913, 0, 0.3901]], "relaxed_in": "r²SCAN", "before_relaxation": {"source": "a calculated one from the Alexandria database", "space_group": "C2/m", "cell": {"a": 11.627, "b": 4.674, "c": 11.91, "beta": 118.13}, "sites": [["Sr", "4i", 0.0928, 0, 0.391], ["Sr", "4i", 0.3044, 0, 0.8486], ["Ag", "4i", 0.412, 0, 0.1715], ["Zn", "4i", 0.0514, 0, 0.9229], ["Zn", "4i", 0.3863, 0, 0.389]]}}, "values": {"formation_energy_eV_per_atom": -0.236, "energy_above_hull_meV_per_atom": 27, "cohesive_energy_eV_per_atom": 2.12, "band_gap_eV": 0.0, "states_at_fermi_level_per_eV_per_atom": 0.63, "unenhanced_sommerfeld_coefficient_mJ_per_K2_per_mol_of_atoms": 1.48, "density_g_per_cm3": 4.9, "volume_Å3_per_atom": 28.07, "magnetic_order": "none", "dimensions_of_bonding": 3, "is_polar": false, "nearest_neighbours_Å": {"Zn–Zn": 2.55, "Ag–Zn": 2.67, "Sr–Zn": 3.28, "Sr–Ag": 3.33}, "neighbours": {"Sr1": "6 Zn at 3.28 to 3.45 Å, 2 Ag at 3.34 Å and 6 Sr at 4.05 to 4.27 Å", "Sr2": "4 Ag (2 at 3.33, 1 at 3.42 and 1 at 3.44 Å), 7 Zn at 3.37 to 3.55 Å and 4 Sr (1 at 4.16, 2 at 4.27 and 1 at 4.37 Å)", "Ag": "3 Zn (2 at 2.67 and 1 at 2.71 Å) and 6 Sr at 3.33 to 3.44 Å", "Zn1": "1 Zn at 2.55 Å, 2 Ag at 2.67 Å and 6 Sr at 3.28 to 3.44 Å", "Zn2": "1 Zn at 2.68 Å, 1 Ag at 2.71 Å (Zn–Zn–Ag 117°) and 7 Sr at 3.29 to 3.55 Å"}, "lowest_mixture_of_other_formulas": [{"formula": "SrZn2", "space_group": "Imma", "share_of_atoms": 0.6, "formation_energy_eV_per_atom": -0.246, "structure_is_from": "the Materials Project"}, {"formula": "SrAg", "space_group": "Pnma", "share_of_atoms": 0.4, "formation_energy_eV_per_atom": -0.289, "structure_is_from": "the Materials Project"}], "energy_above_that_mixture_meV_per_atom": 27}, "notes_on_the_results": {"notes": ["The relaxed crystal is itself among the listed phases, one from Alexandria.", "No lower state came from starting with parallel spins."]}, "run_times": {"relaxation_and_ground_state": ["The learned potential PET-MAD, first guess at the structure, which DFT may not use (10 atoms): 17 s on 4 vCPUs (AMD EPYC).", "r²SCAN single point, 2 runs (10 atoms): 14 s (128 k-points, light settings) and 54 s (40 k-points, spin-polarised) on 4 vCPUs (AMD EPYC).", "r²SCAN single point, 3 runs (10 atoms): from 9 s (128 k-points, spin-polarised, light settings) to 15 s (384 k-points) on 16 vCPUs (AMD EPYC), summing to 38 s.", "r²SCAN relaxation, 2 runs (10 atoms): 11 s (128 k-points, 5 steps) and 24 s (384 k-points, 4 steps) on 16 vCPUs (AMD EPYC).", "r²SCAN single point with band energies (10 atoms, 200 k-points, bands at 278 k-points): 29 s on 16 vCPUs (AMD EPYC).", "Together these used 33 vCPU-minutes."]}}